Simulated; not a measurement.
{"formula": "BaCrO4", "space_group": "Pnma", "property": "relaxed structure and ground state", "method": {"name": "vdW-DF2", "program": "VASP 6.6.1", "in_general": "The crystal is relaxed with density functional theory in VASP, a plane-wave PAW code, using vdW-DF2, a nonlocal van der Waals functional, with spin. DFT starts from a learned potential's guess (PET-MAD or PET-OMat) where that lies near the starting structure, and from the starting structure too where the guess goes far. A few collinear magnetic orders are tried wherever a moment survives, and the relaxation keeps the starting symmetry unless such an order lowers it. All this is at 0 K, for perfectly ordered crystals, without zero-point energy, spin–orbit coupling or a Hubbard U. VASP gives the energies, forces and stresses, and our own optimiser moves the atoms and the cell, with the stress corrected for the finite cutoff."}, "structure": {"cell": {"a": 9.244, "b": 5.74, "c": 7.505}, "sites": [["Ba", "4c", 0.1826, 0.25, 0.1571], ["Cr", "4c", 0.0582, 0.25, 0.6906], ["O", "4c", 0.1856, 0.25, 0.5329], ["O", "4c", 0.3918, 0.25, 0.894], ["O", "8d", 0.0797, 0.0118, 0.8191]], "relaxed_in": "vdW-DF2", "starting_structure": "a calculated one from the Materials Project", "before_relaxation": {"space_group": "Pnma", "cell": {"a": 9.153, "b": 5.537, "c": 7.364}, "sites": [["Ba", "4c", 0.1839, 0.25, 0.1549], ["Cr", "4c", 0.0573, 0.25, 0.6943], ["O", "4c", 0.1804, 0.25, 0.5324], ["O", "4c", 0.3895, 0.25, 0.8832], ["O", "8d", 0.0817, 0.0083, 0.8226]]}}, "values": {"volume_Å3_per_atom": 16.59, "density_g_per_cm3": 4.23, "formation_energy_eV_per_atom": -2.781, "band_gap_eV": 2.68, "least_direct_gap_eV": 2.7, "magnetic_order": "none"}, "notes_on_the_results": {"notes": ["Relaxed BaCrO₄: space group Pnma, 24 atoms in the primitive cell, 16.59 Å³ per atom, 4.23 g/cm³", "Neighbours: Ba has 12 O at 2.76 to 3.45 Å. Cr has 4 O (1 at 1.66, 1 at 1.67 and 2 at 1.68 Å) [CrO₄ tetrahedron]. O1 has 1 Cr at 1.67 Å and 3 Ba (1 at 2.82 and 2 at 3.25 Å). O2 has 1 Cr at 1.66 Å and 3 Ba (1 at 2.76 and 2 at 3.45 Å). O3 has 1 Cr at 1.68 Å and 3 Ba (1 at 2.86, 1 at 2.93 and 1 at 3.03 Å). The shortest Ba–Cr distance is 3.68 Å.", "Formation energy: −2.781 eV per atom, from bcc Ba (space group Im-3m), antiferromagnetic bcc Cr (space group Im-3m) and O₂ molecules.", "Magnetism: no moments survive from a start with parallel spins.", "Band gap (vdW-DF2): 2.68 eV, indirect, from the zone-boundary point k = (0.5, 0, 0.5) to Γ. The least direct gap is 2.70 eV, at Γ. Here k is in the reciprocal axes of the conventional cell."]}, "run_times": {"this_calculation": ["VASP, vdW-DF2 single point, 2 runs (24 atoms): 93 s (12 k-points, spin-polarised, light settings) and 2.5 min (48 k-points) on 32 vCPUs (Intel Xeon).", "The learned potential PET-OMat, finite-difference Hessian to precondition DFT's relaxation (24 atoms): 13 s on 4 vCPUs (AMD EPYC).", "VASP, vdW-DF2 relaxation (24 atoms, 12 k-points, 6 steps): 5.7 min on 32 vCPUs (Intel Xeon).", "VASP, vdW-DF2 single point with band energies (24 atoms, 24 k-points, bands at 87 k-points): 7.2 min on 32 vCPUs (Intel Xeon).", "Together these used 9.1 vCPU-hours."]}}